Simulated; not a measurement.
{"formula": "SrNi2Pt3", "space_group": "P6/mmm", "property": "magnetic ground state among collinear orders", "method": {"name": "r²SCAN", "program": "dft", "known_error": "On metals of V to Ni other than oxides and halides in our tests, it told rightly whether a magnet has a net moment or is an antiferromagnet in 82 of 96, made strong magnets' net moments 14% too large on average, and gave moments to 13 of 22 that have no magnetic order. Its competing phases and elements may have used any of our builds. Put on one zero, their energies agreed within 0.13 meV per atom in nine of ten, but about one magnetic run in fifty ended in another state."}, "notes": ["The moments are spins alone, and a site's is that within a sphere whose radius is about 0.4 of its atom's shortest bond.", "The values with spin–orbit coupling rest on a further run, with no atom moved and the spins started along c. All the others leave it out.", "Plain r²SCAN's moments in the antiferromagnetic metals that we tested were about right where the measured ones are large, but 1 to 2 μB too high where those are about 2 μB or less. Plain r²SCAN also gives moments, small or large, to many metals that have no magnetic order."], "caution": "Some of these results are doubtful; see the notes after them.", "structure": {"cell": {"a": 5.394, "c": 4.026}, "sites": [["Sr", "1a", 0, 0, 0], ["Ni", "2c", "1/3", "2/3", 0], ["Pt", "3g", 0.5, 0, 0.5]], "relaxed_in": "r²SCAN", "starting_structure": "a calculated one from the Alexandria database"}, "values": {"magnetic_order": "antiferromagnetic", "kind_of_order_is_decided_in_this_method": true, "net_moment_μB_per_formula_unit": 0.0, "site_moments_μB": {"Ni": [0.54, -0.54]}, "with_spin_orbit": {"sizes_of_spin_moments_μB": {"Ni": 0.51}}, "without_it_on_the_same_k_points": {"sizes_of_spin_moments_μB": {"Ni": 0.56}}, "list_of_orders": [{"order": "the ground state's order (spins opposed in none of the Ni–Ni pairs at 3.11 Å and all at 4.01 Å)", "energy_meV_per_magnetic_atom": -13.3}, {"order": "spins opposed in all of the Ni–Ni pairs at 3.11 Å and none at 4.01 Å", "energy_meV_per_magnetic_atom": -9.7}, {"order": "spins opposed in 1/3 of the Ni–Ni pairs at 3.11 Å and none at 4.01 Å", "energy_meV_per_magnetic_atom": -3.4}, {"order": "spins opposed in 2/3 of the Ni–Ni pairs at 3.11 Å and all at 4.01 Å (0.3 μB on Ni)", "energy_meV_per_magnetic_atom": -3.0}, {"order": "no moments", "energy_meV_per_magnetic_atom": 0}]}, "ground_state": {"method": "r²SCAN", "program": "dft", "energy_above_hull_meV_per_atom": 23}, "notes_on_the_results": {"notes": ["By their coarse meshes of k-points, the list's energies can be several meV off.", "Spins are parallel out to 3.11 Å, and opposed in all of the Ni–Ni pairs at 4.03 Å and in all at 5.09 Å. The spins form alternating (001) layers, 4.0 Å apart. Only some starts reach its moments, and DFT often gives such a metal moments that the real one lacks, so this one's may not be real.", "This is the lowest state found from 11 collinear starts. The list's distances and energies, per Ni, are from rougher runs with fewer k-points, on the structure relaxed from parallel spins. With the two compared states relaxed and with the full k-points, this state lies 16.7 meV per Ni below the state without moments. The list leaves out further states, from −0.7 up."]}}